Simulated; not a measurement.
{"formula": "YRhPtIn", "space_group": "F-43m", "property": "orbital make-up of the electronic states", "method": {"name": "r²SCAN, with Löwdin's projections of the states", "program": "our DFT code", "known_error": "In our tests on 61 crystals, our DFT code and VASP agreed within 0.05 eV on a centre and 1 point on a share nine times in ten, but another choice of orbitals often changes a share by 10 to 60% of itself, and typically moves a centre by 0.1 eV, or by 0.3 for an early metal's d and 0.7 for a metal's p."}, "notes": ["Our DFT code projects the states on free atoms' orbitals, made orthogonal by Löwdin's method, and our own script averages over energy, so counts and shares are approximate.", "A shell's centre is the mean energy of the middle 80% of its filled states, over all its element's atoms, and its marks are the means around their 10% and 90% points. Its count includes its share of the bonds, so a formally empty shell has one too.", "Energies are from the Fermi level, and states are counted down to −12 eV, or −17 for Y 4d, In 5s and In 5p. A shell may have gaps between its marks, so its centre is a mean and needn't be a level. Weight in a distant band can pull a mark far out, and the centre too.", "Densities of states are of both spins, and are converged to about 5%, except beside narrow peaks and in dips. Those at the Fermi level are averaged over about 0.1 eV, so beside a steep edge they take in its tail.", "The rest of the states lies in shells that aren't named, such as most elements' outer s, or in no orbital, as between the atoms. Most metals' empty p shells aren't projected on, so their neighbours' counts and shares take in part of that weight.", "The d shell of Y is wide enough to take in part of the neighbours' states, so its weight in the filled states and at the Fermi level can be too high.", "These states are calculated without spin–orbit coupling, which would split In 5p and Pt 5d."], "structure": {"cell": {"a": 6.681}, "sites": [["Y", "4a", 0, 0, 0], ["Rh", "4c", 0.25, 0.25, 0.25], ["Pt", "4d", 0.75, 0.75, 0.75], ["In", "4b", 0.5, 0.5, 0.5]], "relaxed_in": "r²SCAN", "starting_structure": "a calculated one from the Alexandria database"}, "values": {"filled_shells": {"Y 4d": {"electrons_per_atom": 2.1, "centre_eV": -3.12, "lower_mark_eV": -6.0, "upper_mark_eV": -0.7}, "Rh 4d": {"electrons_per_atom": 8.5, "centre_eV": -2.11, "lower_mark_eV": -3.8, "upper_mark_eV": -1.0}, "Pt 5d": {"electrons_per_atom": 9.0, "centre_eV": -3.52, "lower_mark_eV": -4.6, "upper_mark_eV": -2.0}, "In 5s": {"electrons_per_atom": 1.1, "centre_eV": -6.45, "lower_mark_eV": -7.9, "upper_mark_eV": -1.8}, "In 5p": {"electrons_per_atom": 2.1, "centre_eV": -3.36, "lower_mark_eV": -5.3, "upper_mark_eV": -0.6}}, "states_at_the_fermi_level_per_eV_per_atom": 0.67, "mean_states_per_eV_per_atom_in_ranges_from_the_fermi_level": {"−1.5 to 0 eV": 0.53, "−0.3 to 0 eV": 0.88, "0 to 0.3 eV": 0.57, "0 to 1.5 eV": 0.49}, "shares_at_the_fermi_level_percent": {"Rh 4d": 35, "In 5p": 18, "Pt 5d": 16, "Y 4d": 16, "In 5s": 3, "the rest": 12}, "states_at_the_fermi_level_per_eV_per_atom_of_its_element": {"Y 4d": 0.43, "Rh 4d": 0.95, "Pt 5d": 0.44, "In 5s": 0.069, "In 5p": 0.48}}, "ground_state": {"method": "r²SCAN", "program": "our DFT code", "energy_above_hull_meV_per_atom": 87, "magnetic_order": "none"}, "notes_on_the_results": {"notes": ["Within 1.5 eV of the Fermi level the density of states, per eV and atom and averaged over about 0.1 eV, is highest (0.97) at −0.15 eV. It stays above half of that from −0.28 to +0.38 eV. Within 1.5 eV of the Fermi level it is lowest (0.14) at −0.45 eV."]}, "run_times": {"this_property": ["Our DFT code, r²SCAN single point with density of states (4 atoms, 9×9×9 k-mesh, 17×17×17 k-mesh for the density of states): 19 s on 4 vCPUs (Intel Xeon)."]}}